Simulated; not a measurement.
{"film": "Mo", "face": "Mo(321)", "precursor": "MoO2(acac)2", "co_reactants": ["H2"], "abbreviations": {"Hacac": "acetylacetone (enol), C5H8O2", "acac": "acetylacetonate, C5H7O2"}, "about": "A calculated cycle of thermal atomic layer deposition (ALD), in growth on one face of the film itself, so it says nothing of nucleation on another material. Its values are calculated, and use a measurement only where they say so. The precursor and the process may never have been tried, and volatility wasn't calculated. * marks an adsorbed species, (g) a gas and (s) a solid. Formulas show which atoms are joined, and no multiple bonds.", "caveat": "In rev-vdW-DF2's tests of this slab with Cl, CO and an adatom, a finer k-mesh than the energies' moved an energy of adsorption by up to 0.02 eV (0.9%), a wider cell (where the site was the same) by 0.010 eV (0.5%), and more held layers by 0.007 eV (0.4%), where the percentages are of those energies' mean size.", "series": ["Thermal ALD on Mo(321) with H2, in which the metal's precursor changes", "Thermal ALD on Mo(321) from MoO2(acac)2, in which the co-reactant changes", "Thermal ALD from MoO2(acac)2 and H2, in which the film or its face changes"], "conditions": "MoO2(acac)2 at 10 Pa for 2 s, then H2 at 100 Pa for 10 s, each followed by 5 s in vacuum.", "method": {"slab": "The slab was cut from the crystal at rev-vdW-DF2's lattice (a = 3.149 Å), and is 8.2 Å thick, with its lowest 45% of atoms held. It has narrow (110) terraces, between close-packed steps.", "dft": "Plane-wave PAW DFT in our DFT code. Each adsorbed fragment and each step was calculated alone on a slab about 11 to 14 Å wide. Learned potentials proposed poses and paths, and rev-vdW-DF2 gave the structures and the adsorbates' harmonic vibrations. r²SCAN+rVV10, optB88-vdW and RPBE are single points on those. optB88-vdW is close kin to rev-vdW-DF2, so their agreement shows little. RPBE has no dispersion, and can leave a molecule unbound on those structures, which acts as a false barrier to its landing, so its kinetics means little for bulky precursors.", "network": "The steps were listed by rule: the loss of each ligand, the scissions of small fragments, chosen transfers of H and of ligands, and the ways to volatile products. A step outside that list may be faster. A metal complex or silane that any of our cycles doses is taken only in the pose in which it lands, even where a step makes it on the face. Some have a form that is lower by 0.2 to about 2 eV, so such a step can be far too slow. A larger ligand breaks down only by the one or two routes that a rough search with the learned potential PET-MAD found easiest, and takes H in one order. That choice matters: for one Ru precursor, adding other cycles' carbon fragments cut the growth 7 to 600 times, and the precursor's own deposition thousands of times.", "rates": "Harmonic transition-state theory, on the adsorbates' own modes less a saddle's lowest, with those under 50 cm⁻¹ raised to that, and ideal gases with their full entropy. There's no tunnelling, and equivalent paths count once. Diffusion and a molecule's landing in its adsorbed state are assumed to have no barrier. An atom joins or leaves a solid, with no barrier, as a bare adatom. On a flat face a lone one usually lies well above the solid, so the last ligand may leave more easily at a real step or island. A metal atom can also do so with one of the face's O, as at a kink, and in a further run with one halogen. Either can give etching, which may or may not be real. Where DFT's layers of a compound film's own elements, or of Al or Zn, gather into islands, atoms also pass straight between those and the solids, which can speed etching as well as growth, though a step's values are a lone adatom's. Other atoms first have to leave theirs.", "simulation": "Our own mean-field rate equations, with 15 sites a nm² and nothing fitted to measurements, ran from the clean face for up to 100 cycles. Residues can go on building up for thousands, so even a growth that isn't marked as still changing may later fall, or stop. By-products never return, one with a metal, Si or B but no C or H leaves no faster than its vapour pressure in that functional allows (where it isn't also a reactant, and the calculated solids and 100 Pa of O2 can make it up; RPBE's is often many powers of ten above the others', and can give false etching), and the face keeps its structure. In a cycle, residues stay on top and block the face, and a solid that their chemical potentials favour is only noted. The precursor was also run by itself, on the steps that all its cycles on this face share, and once more with its metal's carbides, nitrides, oxides and phosphides free to grow and one atomic layer of the film within reach. Any carbon of its own can also become graphite, with no barrier, in a third such run, and in no other. In those three its own O, and its N except on a nitride, are crowded as its other fragments are. No other solid has a surface of its own, so the model can miss the growth of an oxide that ends a real window. The cycles ended sooner only where they repeated exactly, or were very slow to integrate. Any others are marked as still changing if their deposit varied by over 5% plus 0.005 atoms a nm² in the last 30, unless they swing. A swing's mean can depend on the time steps. Bare foreign adatoms that are under 1e-20 a site name no solid, unless the face also holds islands of them, or bare carbon chains.", "crowding": "A fragment's binding weakens as in DFT's layers of it, or of one with the same two or more atoms other than H, and steeply beyond the densest, which a small cell can make too sharp for a large ligand. Any other, and NH3, is raised by the layer's spreading pressure times its van der Waals footprint, and if it's volatile by at most its binding. Any attraction in DFT's layers is left out, unless single atoms gather into islands. A gas with a calculated vapour pressure counts as volatile above 1e-4 Pa, a sharp switch that can itself start or stop the growth. Only this cycle's own layers lend their curves, so another cycle on this face may crowd the same fragment differently. A molecule that may lie on top of the layer takes almost no room, so one that evaporates slowly can pile up past a layer. A metal complex's saddle is raised as its reactants are, and any other by the mean of its two sides. There are no hydrogen bonds between unlike species, so NH3 and H2O are hindered too much. In 5678 of our rev-vdW-DF2 calculations of a fragment or a saddle in a layer of another, made after this rule was chosen, the mean rise was 0.52 eV, and 0.80 eV by this rule, whose mean error was 0.50 eV (77% of the rises' mean size). 40% of those layers were of O, CO, Cl or F, and 75% on pure metals. A full layer can jam, since a step's products need their whole size in it, which can give a false lack of growth. Growth can be very sensitive to those sizes: making one residue 7% smaller cut one cycle's a hundredfold, and giving fragments that differ only in H their own sizes, in place of one, moved some onsets by over 200 K, in several functionals alike. The model also assumes that H crowds only H, that bare metal atoms crowd only each other, that a co-reactant's own O, N, halogen, Si, B, Al or Zn species crowd only each other (but for O beside a halide or oxide precursor), and that all the rest crowd each other. In DFT's layers those groups do crowd each other. The assumption stands in for a real layer's defects and for reactions on top of it, so the groups' amounts can add up to more than a real face holds. One further run has a single group. Where a layer was calculated in two cells, and its lone fragment binds more strongly in the wider one than in the narrower, that gain is left out, as is any smaller repulsion."}, "checks_against_measurements": ["This model missed our pass mark against published processes (70% of each outcome right, and temperatures within 50 K, better than guessing their median and 75% in order). So did an earlier version, whose cases guided its changes. It ran at its own doses, on flat faces, and is fitted to no case, but wasn't built blind to any. Growth counted, self-limited or not, at any temperature that the paper tried, unless one foreign solid stayed favoured. The figures are rev-vdW-DF2's. Its new cases are too few for a pass. Of 6 processes that grew the metal, it grew it in 3, but all of those are just old cases with one more dose. In 6 that grew an oxide or a nitride, it grew no metal, but nothing else either. For 7 precursors, its temperatures of decomposition were a mean 219 K from the published ones (42% of the absolute temperature; +162 K with its sign), or 120 K (23%; +40 K) if their carbon can become graphite, against 85 K for guessing their median. Many of the published ones are only upper bounds, and one is disputed. On the old cases, which are no test of the changes, it grew the metal in 19 of the 24 that did (RPBE in 4, and rev-vdW-DF2 in 2 if every adsorbate crowds every other), and wrongly in 3 of the 11 that didn't. It was off by 78 K (16%; +58 K) in 18 lowest reported temperatures of growth, against 47 K for guessing, and by 267 K (50%; +255 K) in 8 of decomposition, or 126 K (24%; +37 K) with graphite, against 86 K. Temperatures outside 50 to 650 °C count as those ends, and without graphite 9 of the 15 precursors didn't decompose below 650 °C. Most of the processes that grew the metal burn the ligands of Ru, Rh or Ir, and none confirms the model's growth from a chloride, or of a silicide or an aluminide.", "Against the tabulated enthalpies of 26 whole reactions of 12 precursors (halides, carbonyls and RuO₄), for each molecule of precursor, the mean absolute error was 1.57 eV (47% of the mean size) in rev-vdW-DF2, 1.59 (47%) in r²SCAN+rVV10, 1.94 (57%) in optB88-vdW and 1.76 (52%) in RPBE. Every one was too far uphill in every method, so the methods' spread doesn't show this error. VASP repeated three of them in all but RPBE, and was a further 0.05 to 0.36 eV uphill (2% to 13% of the error). In rev-vdW-DF2, 93 differences between them of over 0.3 eV (5.1 on average) were 15% off, and 95% had the right sign. So rev-vdW-DF2 missed our pass mark (0.5 eV and 15%). For 3 that burn two precursors' ligands, the mean absolute error was 5.53 eV (8.9% of the mean size) in rev-vdW-DF2, 4.46 (7.1%) in r²SCAN+rVV10, 5.67 (9.1%) in optB88-vdW and 4.88 (7.8%) in RPBE. So rev-vdW-DF2 missed our pass mark (the same).", "Against 15 barriers of small molecules on Ru, Rh, Ir and NiAl, derived from measurements (three are those of functionals that match molecular beams, one of them RPBE), the mean absolute error was 0.41 eV (46% of the mean size) in rev-vdW-DF2, 0.50 (55%) in r²SCAN+rVV10, 0.35 (39%) in optB88-vdW and 0.16 (18%) in RPBE. On average rev-vdW-DF2 put the 7 from the gas 0.56 eV (77%) too low, the 5 splittings on the surface 0.29 eV (31%) too low and the 3 recombinations 0.28 eV (22%) too high. In rev-vdW-DF2, 29 differences between them of over 0.2 eV (0.87 on average) were 58% off, and 86% had the right sign. So rev-vdW-DF2 missed our pass mark (0.2 eV and 25%, with differences under 50% off and 85% right in sign). RPBE met it. Trends between faces are barely tested. No measured case had a halogen, a precursor or a large ligand, or was on Mo or a silicide.", "Against 9 binding energies of H, O and small molecules on Ru, Rh and Ir, derived from measurements, the mean absolute error was 0.33 eV (29% of the mean size) in rev-vdW-DF2, 0.49 (43%) in r²SCAN+rVV10, 0.33 (29%) in optB88-vdW and 0.29 (25%) in RPBE. In rev-vdW-DF2, all of them were too strong. RPBE's error is mostly that of NH₃ and two alkanes, which it binds too weakly or not at all. In rev-vdW-DF2, 7 differences between them of over 0.2 eV (0.61 on average) were 25% off, and 100% had the right sign. So rev-vdW-DF2 missed our pass mark (0.2 eV and 25%, with differences under 50% off and 85% right in sign). Trends between faces are barely tested. No measured case had a halogen, a precursor or a large ligand, or was on Mo or a compound."], "this_network": {"fragments": 92, "steps": {"with a saddle": 172, "with no saddle on their lowest proposed path": 5, "with an estimated top": 5}, "layers": 11}, "how_steps_are_given": "Each functional's list is the reaction energy and the barrier (electronic, in eV), and log10 of the rate constant per second at 200, 300 and 400 °C. All are for the bare face, and count from reactants that lie apart, so crowding changes them. A rate is the constant times each reactant's coverage, and a landing's is for one site at its dose's pressure. The bonds and the prefactor are rev-vdW-DF2's, and the prefactor goes with the electronic barrier at 300 °C. The lists of fastest steps rank only scissions, chosen transfers and desorption, and not additions or most other reverse steps, which may be faster.", "cycle": {"simulation": "rev-vdW-DF2's at 575 °C", "outcome": "self-limited growth, with solid C favoured", "its last cycle's balance for each Mo atom, to two figures, without traces but with side reactions, which an endless supply of gas can make huge": "MoO2(acac)2(g) → Mo(s) + 1.9 C2H2(g) + 6 CO(g) + 4.9 H2(g)", "route": "One closed route along that cycle's net flows, for one unit of Mo. Others run beside it, so its net reaction needn't be the balance. On balance this route takes up no H2.", "net": {"reaction": "MoO2(acac)2(g) → Mo(s) + 2 C2H2(g) + 6 CO(g) + 5 H2(g)", "electronic energy, and free energy at 200, 300 and 400 °C with each gas at 1 bar, in eV": {"rev-vdW-DF2": [15.24, 5.29, 3.55, 1.81], "r²SCAN+rVV10": [16.47, 6.51, 4.78, 3.04], "optB88-vdW": [15.02, 5.06, 3.32, 1.58], "RPBE": [13.12, 3.16, 1.43, -0.31]}, "agreement": "The functionals agree on the sign at 300 °C, where they differ by up to 3.35 eV, or 102% of its mean size.", "by_other_methods": {"about": "Enthalpy at 298 K, partly from measurement. The gases and the solid's free atoms are in each method, in Gaussians, with rev-vdW-DF2's vibrations. The atoms condense by their elements' measured enthalpies of sublimation (CRC Handbook, 2000), and a compound forms from its elements in rev-vdW-DF2. It has no spin–orbit coupling, whose lowering of a heavy atom would put deposition further downhill. No rate or simulation uses it. Against the tabulated enthalpies of 12 reductions of gaseous halides and oxides by H₂, the mean absolute error was 0.46 eV (20% of the mean size) in ωB97M-V, 0.55 (23%) in ωB97M(2) and 0.35 (15%) in CCSD(T). So ωB97M-V missed our pass mark (0.5 eV and 15%). On the 26 reactions by which the slabs' methods were checked, the mean absolute error was 0.72 eV (21% of the mean size) in ωB97M-V, 0.85 (25%) in ωB97M(2) and 0.32 (9.4%) in CCSD(T). On the 3 that burn ligands, the mean absolute error was 1.68 eV (2.7% of the mean size) in ωB97M-V, 1.68 (2.7%) in ωB97M(2) and 0.32 (2.1%) in CCSD(T) (on the 1 that gave a value). No scored case had Rh or Ir.", "enthalpy_at_25_°C_eV": {"CCSD(T)": 10.32, "ωB97M-V": 10.43, "ωB97M(2)": 11.14}}}, "doses": [{"dose": "MoO2(acac)2", "sum": "MoO2(acac)2(g) → Mo(s) + 6 CO(g) + 7 H2(g) + 2 C2*", "steps": [{"step": "MoO2(acac)2(g) → MoO2(acac)2*", "rev-vdW-DF2": [-7.17, 0.0, 3.7, 3.6, 3.6], "r²SCAN+rVV10": [-8.0, 0.0, 3.7, 3.6, 3.6], "optB88-vdW": [-6.97, 0.0, 3.7, 3.6, 3.6], "RPBE": [-3.54, 0.0, 3.7, 3.6, 3.6]}, {"step": "MoO2(acac)2* → MoO2(acac)* + acac*", "note": "Its lowest proposed path had no saddle. Any further barrier is the height of a pose on that path over the lowest one.", "rev-vdW-DF2": [-1.91, 7.7, 8.7, 9.4], "r²SCAN+rVV10": [-2.15, 0.55, 6.6, 7.8, 8.7], "optB88-vdW": [-1.71, 0.23, 10.0, 10.6, 11.1], "RPBE": [-1.48, 0.0, 13.0, 13.1, 13.1], "log10_prefactor": 12.6}, {"step": "MoO2(acac)* → MoO(acac)* + O*", "rev-vdW-DF2": [-0.87, 0.28, 9.9, 10.5, 10.8], "r²SCAN+rVV10": [-0.92, 0.32, 9.6, 10.2, 10.6], "optB88-vdW": [-0.94, 0.25, 10.2, 10.7, 11.0], "RPBE": [-0.99, 0.11, 11.8, 12.0, 12.1], "bonds_at_the_saddle": "Mo–O 2.62 Å", "log10_prefactor": 13.0}, {"step": "MoO(acac)* → MoO* + acac*", "rev-vdW-DF2": [0.17, 0.67, 6.0, 7.3, 8.2], "r²SCAN+rVV10": [0.23, 0.77, 4.9, 6.4, 7.4], "optB88-vdW": [0.18, 0.54, 7.3, 8.4, 9.2], "RPBE": [-0.06, 0.21, 10.9, 11.4, 11.7], "bonds_at_the_saddle": "Mo–C 3.02 Å", "log10_prefactor": 13.2}, {"step": "acac* → CH3C(O)CHC(CH2)O* + H*", "times": "2", "rev-vdW-DF2": [-0.64, 0.38, 10.0, 10.5, 10.9], "r²SCAN+rVV10": [-0.77, 0.36, 10.1, 10.6, 11.0], "optB88-vdW": [-0.58, 0.42, 9.6, 10.2, 10.6], "RPBE": [-0.47, 0.53, 8.4, 9.2, 9.8], "bonds_at_the_saddle": "C–H 1.46 Å", "log10_prefactor": 13.8}, {"step": "CH3C(O)CHC(CH2)O* → CH2C(O)CHC(CH2)O* + H*", "times": "2", "rev-vdW-DF2": [-0.37, 0.55, 7.9, 8.8, 9.3], "r²SCAN+rVV10": [0.56, 7.8, 8.6, 9.2], "optB88-vdW": [-0.36, 0.6, 7.4, 8.3, 9.0], "RPBE": [-0.2, 0.75, 5.7, 6.9, 7.8], "bonds_at_the_saddle": "C–H 1.46 Å", "log10_prefactor": 13.6}, {"step": "CH2C(O)CHC(CH2)O* → CH2C(O)CHC(CH)O* + H*", "times": "2", "rev-vdW-DF2": [-0.73, 0.47, 9.5, 10.0, 10.5], "r²SCAN+rVV10": [-0.85, 0.46, 9.6, 10.2, 10.6], "optB88-vdW": [-0.66, 0.58, 8.3, 9.1, 9.6], "RPBE": [-0.54, 0.72, 6.8, 7.8, 8.6], "bonds_at_the_saddle": "C–H 1.56 Å", "log10_prefactor": 14.2}, {"step": "CH2C(O)CHC(CH)O* → CH2C(O)CHC(C)O* + H*", "times": "2", "rev-vdW-DF2": [-0.62, 0.3, 10.9, 11.4, 11.7], "r²SCAN+rVV10": [-0.69, 0.31, 10.8, 11.2, 11.5], "optB88-vdW": [-0.65, 0.33, 10.5, 11.0, 11.4], "RPBE": [-0.66, 0.32, 10.7, 11.2, 11.5], "bonds_at_the_saddle": "C–H 1.50 Å", "log10_prefactor": 14.0}, {"step": "CH2C(O)CHC(C)O* → CH2C(O)CC(C)O* + H*", "times": "2", "rev-vdW-DF2": [-0.05, 1.07, 3.6, 5.3, 6.5], "r²SCAN+rVV10": [-0.11, 1.12, 3.1, 4.9, 6.1], "optB88-vdW": [0.12, 1.28, 1.3, 3.4, 4.9], "RPBE": [0.12, 1.29, 1.2, 3.3, 4.8], "bonds_at_the_saddle": "C–H 1.61 Å", "log10_prefactor": 14.7}, {"step": "CH2C(O)CC(C)O* → CHC(O)CC(C)O* + H*", "times": "2", "rev-vdW-DF2": [-0.58, 0.39, 10.1, 10.7, 11.0], "r²SCAN+rVV10": [-0.66, 0.4, 10.0, 10.6, 11.0], "optB88-vdW": [-0.6, 0.44, 9.6, 10.2, 10.7], "RPBE": [-0.62, 0.4, 10.0, 10.5, 10.9], "bonds_at_the_saddle": "C–H 1.54 Å", "log10_prefactor": 14.1}, {"step": "CHC(O)CC(C)O* → CC(O)CC(C)O* + H*", "times": "2", "rev-vdW-DF2": [0.08, 0.91, 5.1, 6.5, 7.5], "r²SCAN+rVV10": [0.01, 0.92, 5.0, 6.4, 7.5], "optB88-vdW": [0.08, 1.01, 4.1, 5.7, 6.8], "RPBE": [0.03, 0.98, 4.4, 6.0, 7.1], "bonds_at_the_saddle": "C–H 1.64 Å", "log10_prefactor": 14.6}, {"step": "CC(O)CC(C)O* → CC(C)O* + CCO*", "times": "2", "rev-vdW-DF2": [-0.15, 1.2, 1.5, 3.7, 5.2], "r²SCAN+rVV10": [-0.18, 1.2, 1.6, 3.7, 5.2], "optB88-vdW": [-0.11, 1.28, 0.7, 2.9, 4.5], "RPBE": [-0.25, 1.19, 1.7, 3.8, 5.3], "bonds_at_the_saddle": "C–C 2.17 Å", "log10_prefactor": 14.2}, {"step": "CC(C)O* → CCO* + C*", "times": "2", "rev-vdW-DF2": [-0.25, 1.03, 3.2, 5.0, 6.3], "r²SCAN+rVV10": [-0.33, 1.06, 2.8, 4.7, 6.1], "optB88-vdW": [-0.31, 1.03, 3.2, 5.0, 6.3], "RPBE": [-0.34, 0.98, 3.7, 5.5, 6.7], "bonds_at_the_saddle": "C–C 2.15 Å", "log10_prefactor": 14.1}, {"step": "CCO* → CO* + C*", "times": "4", "rev-vdW-DF2": [0.04, 0.85, 4.3, 5.8, 6.9], "r²SCAN+rVV10": [0.06, 0.98, 2.9, 4.7, 6.0], "optB88-vdW": [0.04, 0.85, 4.3, 5.8, 6.9], "RPBE": [0.0, 0.85, 4.3, 5.9, 6.9], "bonds_at_the_saddle": "C–C 1.98 Å", "log10_prefactor": 13.3}, {"step": "MoO* → Mo(s) + O*, as at a kink, with no saddle by assumption", "reaction_energy_eV": {"rev-vdW-DF2": -0.34, "r²SCAN+rVV10": -0.37, "optB88-vdW": -0.3, "RPBE": -0.28}}, {"step": "2 C* → C2*", "times": "2", "rev-vdW-DF2": [-0.3, 1.32, -0.6, 1.9, 3.6], "r²SCAN+rVV10": [-0.34, 1.4, -1.5, 1.1, 3.0], "optB88-vdW": [-0.32, 1.34, -0.8, 1.7, 3.5], "RPBE": [-0.36, 1.28, -0.1, 2.2, 3.9], "bonds_at_the_saddle": "C–C 1.97 Å", "log10_prefactor": 13.5}, {"step": "C* + O* → CO*", "times": "2", "rev-vdW-DF2": [1.35, 1.9, -6.9, -3.4, -0.9], "r²SCAN+rVV10": [1.5, 2.06, -8.6, -4.8, -2.1], "optB88-vdW": [1.36, 1.9, -6.9, -3.4, -0.9], "RPBE": [1.21, 1.83, -6.2, -2.8, -0.4], "bonds_at_the_saddle": "C–O 1.81 Å", "log10_prefactor": 13.3}, {"step": "CO* → CO(g)", "times": "6", "rev-vdW-DF2": [2.23, 2.23, -7.3, -3.2, -0.4], "r²SCAN+rVV10": [2.42, 2.42, -9.3, -4.9, -1.8], "optB88-vdW": [2.12, 2.12, -6.1, -2.3, 0.4], "RPBE": [1.59, 1.59, -0.5, 2.4, 4.4], "log10_prefactor": 16.4}, {"step": "2 H* → H2*", "times": "7", "rev-vdW-DF2": [1.09, 1.13, 1.6, 3.8, 5.3], "r²SCAN+rVV10": [1.22, 1.23, 0.1, 2.6, 4.3], "optB88-vdW": [1.1, 1.15, 1.4, 3.6, 5.1], "RPBE": [1.1, 1.13, 1.5, 3.7, 5.2], "bonds_at_the_saddle": "H–H 1.11 Å", "log10_prefactor": 13.7}, {"step": "H2* → H2(g)", "times": "7", "rev-vdW-DF2": [0.44, 0.44, 10.3, 11.0, 11.5], "r²SCAN+rVV10": [0.57, 0.57, 8.9, 9.9, 10.5], "optB88-vdW": [0.41, 0.41, 10.6, 11.3, 11.8], "RPBE": [0.27, 0.27, 12.1, 12.5, 12.8], "log10_prefactor": 14.9}]}, {"dose": "H2", "sum": "2 H2(g) + 2 C2* → 2 C2H2(g)", "steps": [{"step": "H2(g) → H2*", "times": "2", "rev-vdW-DF2": [-0.44, 0.0, 5.8, 5.7, 5.7], "r²SCAN+rVV10": [-0.57, 0.0, 5.8, 5.7, 5.7], "optB88-vdW": [-0.41, 0.0, 5.8, 5.7, 5.7], "RPBE": [-0.27, 0.0, 5.8, 5.7, 5.7]}, {"step": "H2* → 2 H*", "times": "2", "rev-vdW-DF2": [-1.09, 0.04, 13.0, 13.1, 13.1], "r²SCAN+rVV10": [-1.22, 0.01, 13.0, 13.1, 13.1], "optB88-vdW": [-1.1, 0.05, 13.0, 13.1, 13.1], "RPBE": [-1.1, 0.03, 13.0, 13.1, 13.1], "bonds_at_the_saddle": "H–H 1.11 Å", "log10_prefactor": 13.4}, {"step": "C2* + H* → CHC*", "times": "2", "rev-vdW-DF2": [0.21, 0.93, 3.1, 4.8, 6.0], "r²SCAN+rVV10": [0.31, 1.04, 2.0, 3.9, 5.2], "optB88-vdW": [0.24, 1.0, 2.4, 4.3, 5.6], "RPBE": [0.24, 1.01, 2.3, 4.1, 5.5], "bonds_at_the_saddle": "C–H 1.43 Å", "log10_prefactor": 13.0}, {"step": "CHC* + H* → C2H2*", "times": "2", "rev-vdW-DF2": [0.31, 1.02, 2.6, 4.5, 5.8], "r²SCAN+rVV10": [0.37, 1.12, 1.6, 3.6, 5.1], "optB88-vdW": [0.28, 1.07, 2.1, 4.0, 5.4], "RPBE": [0.19, 1.08, 2.0, 4.0, 5.4], "bonds_at_the_saddle": "C–H 1.55 Å", "log10_prefactor": 13.4}, {"step": "C2H2* → C2H2(g)", "times": "2", "rev-vdW-DF2": [3.84, 3.84, -23.5, -16.4, -11.5], "r²SCAN+rVV10": [4.17, 4.17, -27.1, -19.4, -14.0], "optB88-vdW": [3.67, 3.67, -21.8, -15.0, -10.3], "RPBE": [3.15, 3.15, -16.2, -10.4, -6.4], "log10_prefactor": 17.3}]}]}, "competing_reactions": {"fastest_steps_of_each_reactant_and_ligand": {"MoO2(acac)2*": [{"step": "MoO2(acac)2* → MoO(acac)2* + O*", "rev-vdW-DF2": [-1.41, 0.14, 10.9, 11.1, 11.3], "r²SCAN+rVV10": [-1.65, 0.14, 10.8, 11.1, 11.3], "optB88-vdW": [-1.26, 0.15, 10.8, 11.0, 11.2], "RPBE": [-0.81, 0.15, 10.7, 11.0, 11.2], "bonds_at_the_saddle": "Mo–O 3.33 Å", "log10_prefactor": 12.3}, {"step": "MoO2(acac)2* → MoO2(acac)* + acac*", "values": "as above"}, {"step": "MoO2(acac)2* → MoO2(CH3C(O)CHC(CH2)O)(acac)* + H*", "rev-vdW-DF2": [-1.48, 0.59, 7.7, 8.6, 9.3], "r²SCAN+rVV10": [-1.71, 0.5, 8.6, 9.4, 9.9], "optB88-vdW": [-1.28, 0.62, 7.3, 8.3, 9.1], "RPBE": [-0.7, 0.42, 9.5, 10.1, 10.6], "bonds_at_the_saddle": "C–H 1.40 Å", "log10_prefactor": 13.8}, {"step": "MoO2(acac)2* → MoO2(acac)2(g)", "rev-vdW-DF2": [7.17, 7.17, -55.4, -41.9, -32.5], "r²SCAN+rVV10": [8.0, 8.0, -64.3, -49.3, -38.8], "optB88-vdW": [6.97, 6.97, -53.3, -40.2, -31.0], "RPBE": [3.54, 3.54, -16.8, -10.0, -5.3], "log10_prefactor": 21.1}], "H2*": [{"step": "H2* → 2 H*", "values": "as above"}, {"step": "H2* → H2(g)", "values": "as above"}, {"step": "H2* + O* → OH* + H*", "rev-vdW-DF2": [-0.31, 0.92, 3.4, 5.0, 6.2], "r²SCAN+rVV10": [-0.37, 0.96, 3.0, 4.7, 5.9], "optB88-vdW": [-0.32, 0.94, 3.2, 4.9, 6.1], "RPBE": [-0.44, 0.8, 4.7, 6.1, 7.1], "bonds_at_the_saddle": "H–H 1.08 Å, H–O 1.27 Å", "log10_prefactor": 13.1}], "acac*": [{"step": "acac* → CH3C(O)CHC(CH2)O* + H*", "values": "as above"}, {"step": "acac* + O* → CH3C(O)CHC(CH2)O* + OH*", "rev-vdW-DF2": [0.14, 1.26, 0.3, 2.5, 4.1], "r²SCAN+rVV10": [0.08, 1.33, -0.5, 1.9, 3.6], "optB88-vdW": [0.2, 1.14, 1.6, 3.6, 5.0], "RPBE": [0.19, 1.04, 2.6, 4.4, 5.7], "bonds_at_the_saddle": "C–H 1.46 Å, H–O 1.19 Å", "log10_prefactor": 13.6}]}, "the_precursor_alone": {"about": "One dose and purge of the precursor on the clean face at 400 °C, in rev-vdW-DF2's simulation.", "gases_given_off_less_taken_up_per_nm2": {"H2(g)": 15, "CO(g)": 12, "MoO2(acac)2(g)": -2.1}, "left_on_each_nm2": {"C*": 5.3, "C2*": 1.9, "O*": 0.85}, "one_of_its_routes": "MoO2(acac)2(g) → Mo(s) + 6 CO(g) + 7 H2(g) + 4 C*", "steps": [{"step": "MoO2(acac)2(g) → MoO2(acac)2*", "values": "as above"}, {"step": "MoO2(acac)2* → MoO2(acac)* + acac*", "values": "as above"}, {"step": "MoO2(acac)* → MoO(acac)* + O*", "values": "as above"}, {"step": "MoO(acac)* → MoO* + acac*", "values": "as above"}, {"step": "acac* → CH3C(O)CHC(CH2)O* + H*", "times": "2", "values": "as above"}, {"step": "CH3C(O)CHC(CH2)O* → CH2C(O)CHC(CH2)O* + H*", "times": "2", "values": "as above"}, {"step": "CH2C(O)CHC(CH2)O* → CH2C(O)CHC(CH)O* + H*", "times": "2", "values": "as above"}, {"step": "CH2C(O)CHC(CH)O* → CH2C(O)CHC(C)O* + H*", "times": "2", "values": "as above"}, {"step": "CH2C(O)CHC(C)O* → CH2C(O)CC(C)O* + H*", "times": "2", "values": "as above"}, {"step": "CH2C(O)CC(C)O* → CHC(O)CC(C)O* + H*", "times": "2", "values": "as above"}, {"step": "CHC(O)CC(C)O* → CC(O)CC(C)O* + H*", "times": "2", "values": "as above"}, {"step": "CC(O)CC(C)O* → CC(C)O* + CCO*", "times": "2", "values": "as above"}, {"step": "CC(C)O* → CCO* + C*", "times": "2", "values": "as above"}, {"step": "CCO* → CO* + C*", "times": "4", "values": "as above"}, {"step": "MoO* → Mo(s) + O*, as at a kink, with no saddle by assumption", "values": "as above"}, {"step": "C* + O* → CO*", "times": "2", "values": "as above"}, {"step": "CO* → CO(g)", "times": "6", "values": "as above"}, {"step": "2 H* → H2*", "times": "7", "values": "as above"}, {"step": "H2* → H2(g)", "times": "7", "values": "as above"}]}, "by_thermodynamics": {"about": "Each reactant's most favourable overall reaction by itself or with the film, whatever its rate, among the calculated solids and this network's gases, by rev-vdW-DF2's free energy at 300 °C.", "MoO2(acac)2": {"reaction": "22 Mo(s) + MoO2(acac)2(g) → 10 Mo2C(s) + 3 MoO2(s) + 7 H2(g)", "electronic energy, and free energy at 200, 300 and 400 °C with each gas at 1 bar, in eV": {"rev-vdW-DF2": [-9.83, -14.19, -14.71, -15.26], "r²SCAN+rVV10": [-9.15, -13.51, -14.02, -14.58], "optB88-vdW": [-9.86, -14.22, -14.74, -15.29], "RPBE": [-4.79, -9.15, -9.66, -10.22]}, "agreement": "The functionals agree on the sign at 300 °C, where they differ by up to 5.08 eV, or 38% of its mean size."}, "H2": "none"}, "decomposition_in_the_gas": {"method": "Single points in Gaussian bases in our DFT code, on PBE0-D3(BJ) structures, for the single steps that a search with the learned potential OrbMol-v2 found likeliest. Saddles have transition-state theory's rates, and bonds that break without one a ceiling, from rejoining at every collision. The rates are for 10 Pa of the vapour in 100 Pa of N2, and are forward ones alone, so less is lost where the products rejoin. Surfaces, chains and routes of several steps aren't counted, and can be far faster. Against 5 measured rates of silanes' and aluminium alkyls' eliminations at high pressure, the rates were off by a mean factor of 18.1 in ωB97M-V, 19.8 in PBE0-D3(BJ) and 86.0 in r²SCAN-D4. As free-energy barriers, in ωB97M-V, 8 differences between them of over 0.2 eV (0.68 on average) were 29% off, and 100% had the right sign. So ωB97M-V missed our pass mark (tenfold, with differences under 50% off and 85% right in sign). No transition metal's rate was checked, nor the slowing at low pressure. These rates aren't in the simulation.", "MoO2(acac)2": {"fastest_at_400_°C": "MoO2(acac)2 → MoO2(CH3C(O)CHC(CH2)O) + Hacac", "log10 of the calculated channels' forward rate per second at 200, 300 and 400 °C": {"ωB97M-V": [-7.6, -4.1, -1.4], "PBE0-D3(BJ)": [-6.2, -2.9, -0.6], "r²SCAN-D4": [-5.9, -2.7, -0.4], "ωB97M(2)": [-8.1, -4.5, -2.0], "CCSD(T)": [-8.0, -4.4, -1.9]}}, "H2": {"fastest_at_400_°C": "H2 → 2 H", "log10 of a ceiling on the calculated channels' forward rate per second at 200, 300 and 400 °C": {"ωB97M-V": [-39.8, -31.6, -25.8], "PBE0-D3(BJ)": [-38.0, -30.1, -24.5], "r²SCAN-D4": [-39.4, -31.3, -25.6], "ωB97M(2)": [-39.8, -31.6, -25.8], "CCSD(T)": [-40.2, -31.9, -26.1]}}}}, "simulated_growth": {"about": "Simulated every 25 °C. Growth is the metal's atoms a nm² in the last cycle, and counts from 0.15. It's unlimited, as in chemical vapour deposition, if it's over 30 or if a dose of the precursor by itself still deposits over a quarter as much after 200 to 1,900 s of it, on the shared steps, which lack any traps or routes that this cycle's add. That deposit may then still be changing, by tenfold or more. What one reactant deposits otherwise is named at about that share, and etching is a net loss of the metal. Such rates assume an endless supply of gas. Self-limited growth needn't be saturated, since the cycle may clear the residues that stop a reactant by itself. A window is where growth is self-limited, the metal's share of the deposit is within 9 at.% of the film's, the precursor doesn't go on depositing with its residues, and no foreign solid is named. One is named only if it's favoured at the end of every dose (in unlimited growth, of the precursor's), among the elements and the incomplete set of compounds, nearly all binary, that were calculated. The face also has to hold over one atom a nm² of each of its foreign elements, even if only in whole ligands, so a solid may be favoured within a window too. Of several, the one that gains most for each of its atoms is named, though another may be more stable. Wherever growth passed those tests as self-limited, up to five cycles were also run with the precursor's dose 100 times as long, and likewise with that of any co-reactant with Al or Zn. The precursor's part of a deposit is its metal, and that co-reactant's is all the rest. Unless that part was then under 4.5 atoms a nm², or under 7.5 times the usual growth, whole runs followed with the dose 10 and 100 times as long, and one that swings gives its mean. A rise from one length to the next is steep if each usual dose's length adds over 0.15 atoms a nm², and over a quarter of the usual growth. Growth doesn't count as self-limited where that part passes 45 atoms a nm² (80 for the precursor on a metal, with a co-reactant of Si or B, or with one of Al or Zn where the precursor alone deposits under 0.15) with or after a steep rise, even if it then levels off. Where the hundredfold dose gave under 45, but over 13.5 and over 22.5 times the usual growth, a dose 1,000 times as long was run too, which counts only if its own rise is steep. All those runs start from the clean face, which a longer dose can poison sooner, so a rise can be missed. The amounts are given up to 400 °C, and not for the further runs. All four functionals put every checked deposition from a halide, a carbonyl or RuO4 too far uphill, by about half of its enthalpy's mean size, so a lack of growth, or etching, may be false even where they agree.", "doubt": "In the model all sites are alike, and each fragment and top has the best place that was found, so on this face every site can act as the step's edge, and the terraces have no paths of their own. As the precursor lands, a ligand already lets go of much of its hold on the metal, so its binding includes that, and its first barriers aren't those of the whole molecule. Whether a search finds such a form is partly chance, and can make similar precursors' binding differ by over 2 eV. The precursor's carbon has no sink in the model's main runs, so any that stays shuts the face, and limits the growth by assumption. A lack of deposition by the precursor alone, or a window's upper end, is therefore no sign that it's stable. In the other limit, if its carbon can also become graphite with no barrier, which may be too easy, the precursor alone first goes on depositing at 500 °C in rev-vdW-DF2. Only bare C atoms and chains become graphite, so any other fragments can jam the face, and delay that by over 100 K. Near or below the simulated amounts of C*, DFT's layers rebuild the face or react, so their saturation is unsure, and a real face may go on reacting.", "rev-vdW-DF2": {"outcomes": {"50 to 175 °C": "no growth of Mo, with solid MoC favoured", "200 °C": "no growth of Mo, with solid C favoured", "225 to 425 °C": "no growth of Mo, with solid MoC favoured", "450 to 550 °C": "no growth of Mo, with solid C favoured", "575 °C": "self-limited growth, with solid C favoured", "600 to 650 °C": "self-limited growth, with solid MoC favoured"}, "°C": [100, 150, 200, 250, 300, 350, 400], "Mo in a cycle": [0, 0, 0, 0, 0, 0, 0], "Mo from the precursor alone, with no sink for its carbon": [0, 0, 0, 0, 0.022, 0, 0], "Mo from the precursor alone, if its residues can form solids, and its carbon graphite, with no barrier": [0, 0, 0, 0, 0, 0, 0], "C left in broken ligands by its first dose": [9.3, 8.4, 9.2], "at_400_°C_where_the_cycles_give_no_growth": {"left_on_each_nm2": {"C2*": 5.0, "C*": 2.5}, "most_limiting_step": "CH3* + H* → CH4*, in the dose and purge of H2. Its barrier on the bare face is 1.42 eV. Made ten times faster both ways, it raises the growth a few cycles later from 0.0013 to 0.0056, the most of 25 tried that pile up no residue. Over the last 20 of 200 more cycles the mean growth is 0.007 with that haste, and 0.0013 without."}}, "r²SCAN+rVV10": {"outcomes": {"50 to 175 °C": "no growth of Mo, with solid MoC favoured", "200 °C": "no growth of Mo, with solid C favoured", "225 to 500 °C": "no growth of Mo, with solid MoC favoured", "525 °C": "no growth of Mo, with solid C favoured", "550 °C": "no growth of Mo, with solid MoC favoured", "575 °C": "no growth of Mo, with solid C favoured", "600 °C": "self-limited growth, with solid C favoured", "625 to 650 °C": "self-limited growth, with solid MoC favoured"}, "°C": [100, 150, 200, 250, 300, 350, 400], "Mo in a cycle": [0, 0, 0, 0, 0, 0.01, 0.0068], "Mo from the precursor alone, with no sink for its carbon": [0, 0, 0, 0, 0, 0.015, 0], "Mo from the precursor alone, if its residues can form solids, and its carbon graphite, with no barrier": [0, 0.0065, 0.0052, 0, 0, 0, 0], "C left in broken ligands by its first dose": [10, 8.7], "at_400_°C_where_the_cycles_give_no_growth": {"left_on_each_nm2": {"C2*": 6.0, "C*": 0.92, "H*": 0.063}, "most_limiting_step": "CH3* + H* → CH4*, in the dose and purge of H2. Its barrier on the bare face is 1.53 eV. Made ten times faster both ways, it raises the growth a few cycles later from 0.0068 to 0.033, the most of 24 tried that pile up no residue. Over the last 20 of 200 more cycles the mean growth is 0.042 with that haste, and 0.0068 without."}}, "optB88-vdW": {"outcomes": {"50 °C": "no growth of Mo, with solid Mo2C favoured", "75 to 175 °C": "no growth of Mo, with solid MoC favoured", "200 to 225 °C": "no growth of Mo, with solid C favoured", "250 to 300 °C": "no growth of Mo, with solid MoC favoured", "325 to 525 °C": "no growth of Mo, with solid C favoured", "550 to 625 °C": "self-limited growth, with solid C favoured", "650 °C": "self-limited growth, with solid MoC favoured"}, "°C": [100, 150, 200, 250, 300, 350, 400], "Mo in a cycle": [0, 0, 0, 0, 0, 0, 0], "Mo from the precursor alone, with no sink for its carbon": [0, 0, 0, 0, 0.019, 0, 0], "Mo from the precursor alone, if its residues can form solids, and its carbon graphite, with no barrier": [0, 0, 0, 0, 0, 0, 0], "C left in broken ligands by its first dose": [8.2, 8.5], "at_400_°C_where_the_cycles_give_no_growth": {"left_on_each_nm2": {"C2*": 5.4, "C*": 1.9}, "most_limiting_step": "C2H2* → C2H2(g), in the dose and purge of H2. Its barrier on the bare face is 3.67 eV. Made ten times faster both ways, it raises the growth a few cycles later from 0.00067 to 0.0018, the most of 23 tried that pile up no residue. Over the last 20 of 200 more cycles the mean growth is 0.0031 with that haste, and 0.00066 without."}}, "RPBE": {"outcomes": {"50 °C": "no growth of Mo, with solid Mo2C favoured", "75 °C": "no growth of Mo, with solid C favoured", "100 to 175 °C": "no growth of Mo, with solid Mo2C favoured", "200 to 225 °C": "no growth of Mo, with solid C favoured", "250 to 650 °C": "no growth of Mo, with solid Mo2C favoured"}, "°C": [100, 150, 200, 250, 300, 350, 400], "Mo in a cycle": [0, 0, 0, 0, 0, 0.013, 0], "Mo from the precursor alone, with no sink for its carbon": [0, 0, 0, 0, 0, 0.016, 0], "Mo from the precursor alone, if its residues can form solids, and its carbon graphite, with no barrier": [0, 0, -0.0098, 0, 0, 0, 0.12], "still_changing_in_the_last_cycle": "350 °C", "C left in broken ligands by its first dose": [8.9, 10, 9.9, 9.8, 7.7, 6.8, 6.1], "at_400_°C_where_the_cycles_give_no_growth": {"left_on_each_nm2": {"C*": 4.8, "C2*": 2.6}, "most_limiting_step": "C2H2* → C2H2(g), in the dose and purge of H2. Its barrier on the bare face is 3.15 eV. Made ten times faster both ways, it raises the growth a few cycles later from 0.00081 to 0.0036, the most of 21 tried that pile up no residue. Over the last 20 of 200 more cycles the mean growth is 0.0037 with that haste, and 0.00081 without."}}, "rev-vdW-DF2, if every adsorbate crowds every other": {"50 to 175 °C": "no growth of Mo, with solid MoC favoured", "200 to 550 °C": "no growth of Mo, with solid C favoured", "575 °C": "self-limited growth, with solid C favoured", "600 to 650 °C": "self-limited growth, with solid MoC favoured"}}, "one_simulated_cycle": {"about": "Cycle 4 of rev-vdW-DF2's simulation at 575 °C, on each nm². Only the largest amounts are given.", "doses": [{"dose": "MoO2(acac)2", "gases_given_off_less_taken_up": {"H2(g)": 1.4, "CO(g)": 1.2, "MoO2(acac)2(g)": -0.2}, "left_after_its_purge": {"C2*": 4.3, "C*": 3.2}}, {"dose": "H2", "gases_given_off_less_taken_up": {"H2(g)": -0.42, "C2H2(g)": 0.39, "CH3(g)": 0.0076, "CH4(g)": 0.0062}, "left_after_its_purge": {"C*": 4.0, "C2*": 3.5}}]}, "simulated_window_up_to_400_°C": {"rev-vdW-DF2": "none", "r²SCAN+rVV10": "none", "optB88-vdW": "none", "RPBE": "none", "agreement": "No functional has one.", "rev-vdW-DF2, if every adsorbate crowds every other": "none"}}